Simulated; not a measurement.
{"formula": "BaVO2(PO4)", "space_group": "P2_1/c", "property": "Seebeck coefficient against doping and temperature", "of": {"carriers": "electrons"}, "method": {"name": "Boltzmann equation at a constant relaxation time, on HSE06's bands with spin–orbit coupling, as our own script fitted them to its levels and r²SCAN's", "program": "The DFT code and BoltzTraP2 26.3.1", "known_error": "In our only tests with gaps over 1 eV in r²SCAN, on three oxides and TiCoSb, whose gaps reach 2.2 eV, it fell short of all 14 measured coefficients, typically by a third. Our checks add no k-points between the lines that a note describes, so a value can occasionally be off by several times what they show, above all where many bands cross near an edge, as in a supercell."}, "notes": ["Each mass is that of one parabolic band with as many electrons and the same conductivity or Seebeck coefficient.", "The values without an axis are for grains of all orientations side by side. In so low a symmetry the axes are the conductivity's principal ones, which are found anew at each doping and temperature.", "While one sign of carrier conducts, the coefficient depends on how the relaxation time changes with energy, and not on its length. The second set of values has scattering in proportion to the density of states, which in doped crystals missed measurements by more, nearly always falling short, and sometimes had the wrong sign.", "The highest power factor is sought among the dopings of 10¹⁷ to 10²¹ per cm³ that give the coefficient the carriers' own sign, and leave the Fermi level within 0.5 eV of the gap.", "Doping only moves the Fermi level in the static crystal's bands, which is crude at 10²¹ per cm³. Phonon drag and polarons are left out, and whether the crystal can be so doped or so heated isn't calculated.", "The remaining notes are on the crystal's structure and ground state.", "In our tests on thirteen oxides of pentavalent V, the gap in r²SCAN was from 13% narrower than the measured one to 30% wider, and more often wider."], "caution": "Some of these results are doubtful; see the notes after them.", "values": {"net_doping_per_cm3": [1e+18, 1e+19, 1e+20, 1e+21], "seebeck_coefficient_microvolt_per_K": {"300 K": [-723, -524, -326, -131], "600 K": [-763, -564, -366, -162], "900 K": [-781, -582, -383, -180]}, "seebeck_coefficient_with_scattering_by_density_of_states_microvolt_per_K": {"300 K": [-686, -488, -290, -96], "600 K": [-743, -545, -346, -146], "900 K": [-768, -570, -371, -169]}, "seebeck_coefficient_by_axis_microvolt_per_K": {"best conducting": {"300 K": [-708, -509, -311, null], "600 K": [null, null, null, null], "900 K": [null, null, null, null]}, "second": {"300 K": [null, null, null, null], "600 K": [-750, -552, -353, -149], "900 K": [-772, -574, -375, -171]}, "third": {"300 K": [-750, -552, -354, -155], "600 K": [-780, -582, -383, -179], "900 K": [-793, -595, -396, -192]}}, "conductivity_over_relaxation_time_1e18_per_ohm_m_s": {"300 K": [0.0025, 0.025, 0.25, null], "600 K": [null, null, null, null], "900 K": [null, null, null, null]}, "conductivity_over_relaxation_time_by_axis_1e18_per_ohm_m_s": {"best conducting": {"300 K": [0.0033, 0.033, 0.32, null], "600 K": [null, null, null, null], "900 K": [null, null, null, null]}, "second": {"300 K": [null, null, null, 2.3], "600 K": [0.0016, 0.016, 0.16, 1.3], "900 K": [0.001, 0.01, 0.099, 0.85]}, "third": {"300 K": [0.0014, 0.014, 0.14, 1.3], "600 K": [0.00093, 0.0093, 0.092, 0.84], "900 K": [0.00066, 0.0066, 0.065, 0.59]}}, "fermi_level_above_the_conduction_band_bottom_eV": {"300 K": [-0.17, -0.11, -0.05, 0.02], "600 K": [-0.39, -0.27, -0.15, -0.02], "900 K": [-0.62, -0.44, -0.27, -0.08]}, "conductivity_mass_in_electron_masses": {"300 K": [11, 11, 11, null], "600 K": [null, null, null, null], "900 K": [null, null, null, null]}, "seebeck_mass_in_electron_masses": {"300 K": [5.9, 5.9, 5.8, 5.1], "600 K": [4.0, 4.0, 4.0, 3.4], "900 K": [3.1, 3.1, 3.0, 2.7]}, "highest_power_factor_over_relaxation_time_1e10_W_per_m_K2_s": {"300 K": null, "600 K": null, "900 K": null}, "doping_at_that_power_factor_per_cm3": {"300 K": null, "600 K": null, "900 K": null}, "seebeck_coefficient_at_that_power_factor_microvolt_per_K": {"300 K": null, "600 K": null, "900 K": null}, "gap_of_these_bands_eV": 4.09}, "structure": {"cell": {"a": 5.704, "b": 10.027, "c": 8.69, "beta": 91.11}, "sites": [["Ba", "4e", 0.1497, 0.1903, 0.0865], ["V", "4e", 0.3442, 0.5875, 0.0849], ["P", "4e", 0.3474, 0.6163, 0.7201], ["O", "4e", 0.0975, 0.6296, 0.1601], ["O", "4e", 0.1289, 0.5859, 0.6255], ["O", "4e", 0.2845, 0.6689, 0.884], ["O", "4e", 0.311, 0.0675, 0.516], ["O", "4e", 0.4862, 0.0181, 0.2339], ["O", "4e", 0.4936, 0.2238, 0.8515]], "relaxed_in": "r²SCAN", "starting_structure": "a measured one from the Crystallography Open Database"}, "ground_state": {"method": "r²SCAN", "program": "dft", "energy_above_hull_meV_per_atom": 0, "magnetic_order": "none"}, "notes_on_the_results": {"notes": ["The electrons are so heavy that they may hop rather than move in bands, which the calculation assumes.", "The bands are r²SCAN's, corrected by a fit to HSE06's own levels at 35 k-points. Near the edges the fit misses a point that is left out of it by about 4 meV, on average.", "The bands have a gap of 4.09 eV, against a gap of 2.80 eV in r²SCAN with spin–orbit coupling.", "Within 0.3 eV of their bottom, the conduction bands have minima at the zone-boundary point k = (0.5, 0, 0) (one valley), at the zone-boundary point k = (0.5, 0.5, −0.5) (one valley, 0.05 eV higher), at the zone-boundary point k = (0.5, 0, 0) (one valley, 0.22 eV higher) and at the zone-boundary point k = (0.5, 0.5, −0.5) (one valley, 0.26 eV higher). Here k is in the reciprocal axes of the conventional cell. Valleys with a barrier of under 15 meV between them count as one. Where two bands cross, the interpolation can make the crossing look like a valley.", "The sums count the calculated bands' states within 1.2 eV of the band edges, with BoltzTraP2's limit on the Fermi function's argument (fd._FD_XMAX) set to 60. For the second set, our script finds the mean squared velocity at each energy in bins of 0.005 meV, on up to eight randomly shifted k-meshes.", "BoltzTraP2 interpolated the bands from 105 k-points that symmetry leaves distinct, and misses further points near the edges by about 2 meV. The crystal's lattice planes lie up to 10.0 Å apart, so each k-point near a band edge was put on a line of 12 across the zone, at right angles to those planes. As a check, the sums were repeated with lines of half as many, and with a Fourier series that is smoother from one line to the next, each time with other random shifts. That changes the given tables of Seebeck coefficients and conductivities by 5% or less, with a coefficient's size taken as at least 86 μV/K and at most 500. Any that it changes by over 5%, or doesn't give, is null, as is an axis's coefficient wherever its conductivity is. So is any mass or power factor that rests on one, or itself changes by over 10%, or whose best doping isn't settled."]}, "run_times": {"this_property": ["r²SCAN+SOC single point with band energies, 4 runs (36 atoms, 24 k-points): from 28 s (bands at 6 k-points) to 66 s (bands at 30 k-points) on 16 vCPUs (AMD EPYC), summing to 3.1 min.", "Gaussian-process model of a hybrid's correction to the bands, 3 runs: 1 to 2 s each on 4 vCPUs (AMD EPYC), summing to 5 s.", "HSE06+SOC single point with band energies, 5 runs (36 atoms, 12 k-points, light settings): from 1.9 min to 2.5 min (both of those: bands at 6 k-points) on 32 vCPUs (AMD EPYC), summing to 11 min.", "r²SCAN+SOC single point with band energies, 2 runs (36 atoms, 24 k-points): 71 s (bands at 40 k-points) and 80 s (bands at 41 k-points) on 16 vCPUs (Intel Xeon).", "BoltzTraP2, band interpolation and Boltzmann transport, 3 runs (36 atoms, 28 bands): from 24 s to 25 s (both of those: 105 irreducible k-points) on 4 vCPUs (AMD EPYC), summing to 73 s.", "BoltzTraP2, band interpolation and search for valleys (36 atoms, 28 bands, 30 irreducible k-points): 3 s on 4 vCPUs (AMD EPYC).", "Together these used 7.4 vCPU-hours."]}}